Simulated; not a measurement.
{"formula": "NaAlP2S6", "space_group": "Fdd2", "property": "orbital make-up of the electronic states", "method": {"name": "r²SCAN, with Löwdin's projections of the states", "program": "our DFT code", "known_error": "In our tests on 61 crystals, our DFT code and VASP agreed within 0.05 eV on a centre and 1 point on a share nine times in ten, but another choice of orbitals often changes a share by 10 to 60% of itself, and typically moves a centre by 0.1 eV, or by 0.3 for an early metal's d and 0.7 for a metal's p."}, "notes": ["Our DFT code projects the states on free atoms' orbitals, made orthogonal by Löwdin's method, and our own script averages over energy, so counts and shares are approximate.", "A shell's centre is the mean energy of the middle 80% of its filled states, over all its element's atoms, and its marks are the means around their 10% and 90% points. Its count includes its share of the bonds, so a formally empty shell has one too.", "Energies are from the valence-band top, and states are counted down to −17 eV. A shell may have gaps between its marks, so its centre is a mean and needn't be a level. Weight in a distant band can pull a mark far out, and the centre too.", "The shares of the highest filled and the lowest empty state are means over any states that are degenerate with them. Those within 0.3 eV can differ, since a flatter band nearby can outweigh that state.", "The remaining notes are on the crystal's structure and ground state.", "The gap in r²SCAN is typically 20 to 30% too narrow, by our tests."], "caution": "Some of these results are doubtful; see the notes after them.", "values": {"filled_shells": {"Al 3p": {"electrons_per_atom": 1.7, "centre_eV": null, "lower_mark_eV": null, "upper_mark_eV": -1.8}, "P 3p": {"electrons_per_atom": 2.9, "centre_eV": null, "lower_mark_eV": null, "upper_mark_eV": -2.6}, "S 3p": {"electrons_per_atom": 4.6, "centre_eV": -2.14, "lower_mark_eV": -5.6, "upper_mark_eV": -0.3}}, "shares_within_0.3_eV_of_the_valence_band_top_percent": {"S 3p": 94, "P 3p": 2, "the rest": 4}, "shares_within_0.3_eV_of_the_conduction_band_bottom_percent": {"S 3p": 37, "P 3p": 12, "Al 3p": 3, "the rest": 48}, "shares_of_the_highest_filled_state_percent": {"S 3p": 93, "P 3p": 3, "the rest": 4}, "shares_of_the_lowest_empty_state_percent": {"S 3p": 36, "P 3p": 13, "Al 3p": 2, "the rest": 49}}, "structure": {"cell": {"a": 8.198, "b": 11.026, "c": 20.862}, "sites": [["Na", "8a", 0, 0, 0], ["Al", "8a", 0, 0, 0.3361], ["P", "16b", 0.1102, 0.4409, 0.6758], ["S", "16b", 0.0038, 0.2786, 0.8487], ["S", "16b", 0.03, 0.2392, 0.5099], ["S", "16b", 0.034, 0.267, 0.668]], "relaxed_in": "r²SCAN", "starting_structure": "a calculated one from the Materials Project"}, "ground_state": {"method": "r²SCAN", "program": "our DFT code", "energy_above_hull_meV_per_atom": 0, "magnetic_order": "none"}, "notes_on_the_results": {"notes": ["Part of Al 3p lies far down, among the s bands, which pull its lower mark down to −14.3 eV, and can pull its centre too, which comes out at −6.57 eV, so neither is given as a value.", "Part of P 3p lies far down, among the s bands, which pull its lower mark down to −12.9 eV, and can pull its centre too, which comes out at −6.86 eV, so neither is given as a value.", "The rest of the states lies in shells that aren't named, such as most elements' outer s, or in no orbital, as between the atoms. At the conduction-band bottom it is so large that the named shells are a poor description. Most metals' empty p shells aren't projected on, so their neighbours' counts and shares take in part of that weight."]}, "run_times": {"this_property": ["Our DFT code, r²SCAN single point with density of states (20 atoms, 4×4×4 k-mesh, 9×9×9 k-mesh for the density of states): 58 s on 16 vCPUs (AMD EPYC)."]}}